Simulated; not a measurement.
{"formula": "Ag3O", "space_group": "P-31m", "property": "Seebeck coefficient against doping and temperature", "of": {"carriers": "holes"}, "method": {"name": "Boltzmann equation at a constant relaxation time, on HSE06's bands with spin–orbit coupling, as our own script fitted them to its levels and r²SCAN's", "program": "The DFT code and BoltzTraP2 26.3.1", "known_error": "In our tests on five undoped semimetals at 300 K, it had the wrong sign in two, and missed the measured coefficients by 8 to 79 μV/K, while it gave another, Fe₂VAl, a false gap of about 1 eV. In later tests with the DFT code on ScAs and WSi₂, whose bands overlap by over 1 eV, it had the right signs, and missed their small coefficients by up to 7 μV/K. Our only test on a doped crystal whose bands overlap by over 0.1 eV in r²SCAN was Cu₃SbSe₄, which is really a semiconductor, and there it missed measured coefficients by up to 370 μV/K."}, "notes": ["BoltzTraP2 interpolated the bands from 222 k-points that symmetry leaves distinct, and misses further points near the edges by about 2 meV.", "The undoped values hang on the gap, and the coefficient above all on the assumption that electrons and holes have the same relaxation time.", "Each mass is that of one parabolic band with as many holes and the same conductivity or Seebeck coefficient. Those are of the holes alone, and count the undoped crystal's own among them.", "The values without an axis are for grains of all orientations side by side.", "While one sign of carrier conducts, the coefficient depends on how the relaxation time changes with energy, and not on its length. The second set of values has scattering in proportion to the density of states, which in doped crystals missed measurements by more, nearly always falling short, and sometimes had the wrong sign.", "Doping only moves the Fermi level in the static crystal's bands, which is crude at 10²¹ per cm³. Phonon drag and polarons are left out, and whether the crystal can be so doped or so heated isn't calculated.", "The remaining notes are on the crystal's structure and ground state.", "r²SCAN puts Cu's and Ag's filled d levels too high, so such a compound's gap is typically 0.6 to 1.1 eV too narrow, and can close."], "caution": "Some of these results are doubtful; see the notes after them.", "values": {"net_doping_per_cm3": [1e+18, 1e+19, 1e+20, 1e+21], "seebeck_coefficient_microvolt_per_K": {"300 K": [-111, -79, 131, 53], "600 K": [-95, -86, 27, 94], "900 K": [-84, -80, -29, 116]}, "seebeck_coefficient_with_scattering_by_density_of_states_microvolt_per_K": {"300 K": [-127, -127, -1, 32], "600 K": [-118, -119, -104, 49], "900 K": [-111, -112, -112, 25]}, "seebeck_coefficient_by_axis_microvolt_per_K": {"a": {"300 K": [-83, -43, 140, 53], "600 K": [-67, -56, 63, 95], "900 K": [-55, -50, 8, 119]}, "c": {"300 K": [-150, -134, 104, 52], "600 K": [-135, -131, -47, 92], "900 K": [-128, -126, -94, 107]}}, "conductivity_over_relaxation_time_1e18_per_ohm_m_s": {"300 K": [2.8, 2.5, 3.8, 33], "600 K": [8.4, 8.1, 7.2, 32], "900 K": [16, 15, 14, 31]}, "conductivity_over_relaxation_time_by_axis_1e18_per_ohm_m_s": {"a": {"300 K": [2.5, 2.2, 4.2, 37], "600 K": [7.5, 7.3, 7.2, 37], "900 K": [14, 14, 13, 35]}, "c": {"300 K": [3.4, 2.9, 3.0, 24], "600 K": [10, 9.7, 7.1, 24], "900 K": [19, 18, 15, 24]}}, "undoped_seebeck_coefficient_microvolt_per_K": {"300 K": -114, "600 K": -96, "900 K": -85}, "undoped_seebeck_coefficient_with_scattering_by_density_of_states_microvolt_per_K": {"300 K": -127, "600 K": -118, "900 K": -111}, "undoped_seebeck_coefficient_by_axis_microvolt_per_K": {"a": {"300 K": -88, "600 K": -69, "900 K": -56}, "c": {"300 K": -151, "600 K": -136, "900 K": -128}}, "undoped_conductivity_over_relaxation_time_1e18_per_ohm_m_s": {"300 K": 2.8, "600 K": 8.5, "900 K": 16}, "undoped_conductivity_over_relaxation_time_by_axis_1e18_per_ohm_m_s": {"a": {"300 K": 2.5, "600 K": 7.6, "900 K": 14}, "c": {"300 K": 3.5, "600 K": 10, "900 K": 19}}, "undoped_carriers_of_each_sign_per_cm3": {"300 K": 1.5e+19, "600 K": 5.1e+19, "900 K": 1e+20}, "fermi_level_below_the_valence_band_top_eV": {"300 K": [-0.01, 0.0, 0.06, 0.23], "600 K": [-0.03, -0.02, 0.03, 0.22], "900 K": [-0.05, -0.04, 0.0, 0.2]}, "conductivity_mass_in_electron_masses": {"300 K": [0.79, 0.79, 0.81, 0.85], "600 K": [0.83, 0.83, 0.83, 0.87], "900 K": [0.87, 0.87, 0.87, 0.93]}, "seebeck_mass_in_electron_masses": {"300 K": [1.4, 1.4, 1.6, 1.8], "600 K": [1.6, 1.6, 1.7, 1.7], "900 K": [1.7, 1.7, 1.7, 1.7]}, "highest_power_factor_over_relaxation_time_1e10_W_per_m_K2_s": {"300 K": 11, "600 K": 29, "900 K": 42}, "doping_at_that_power_factor_per_cm3": {"300 K": 3e+20, "600 K": 8e+20, "900 K": 1e+21}, "seebeck_coefficient_at_that_power_factor_microvolt_per_K": {"300 K": 96, "600 K": 104, "900 K": 116}, "with_a_coefficient_of_at_least_100_microvolt_per_K": {"highest_power_factor_over_relaxation_time_1e10_W_per_m_K2_s": {"300 K": 11}, "doping_at_that_power_factor_per_cm3": {"300 K": 3e+20}, "seebeck_coefficient_at_that_power_factor_microvolt_per_K": {"300 K": 102}}, "gap_of_these_bands_eV": 0.0}, "structure": {"cell": {"a": 5.322, "c": 4.972}, "sites": [["Ag", "6k", 0.3112, 0, 0.2795], ["O", "2c", "1/3", "2/3", 0]], "relaxed_in": "r²SCAN", "starting_structure": "a measured one from the Crystallography Open Database"}, "ground_state": {"method": "r²SCAN", "program": "dft", "energy_above_hull_meV_per_atom": 0, "magnetic_order": "none"}, "notes_on_the_results": {"notes": ["The bands are r²SCAN's, corrected by a fit to HSE06's own levels at 43 k-points. Near the edges the fit misses a point that is left out of it by about 6 meV, on average.", "The bands have next to no gap or overlap, against an overlap of 0.36 eV in r²SCAN with spin–orbit coupling. A narrow gap or an overlap can change much with the method, and these results with it.", "Within 0.3 eV of their top, the valence bands have maxima at Γ (one valley) and at a point near k = (0.67, −0.33, 0.39) (2 valleys, 0.04 eV lower). Here k is in the reciprocal axes of the conventional cell. Valleys with a barrier of under 15 meV between them count as one.", "If the real crystal has a gap, even HSE06 may leave it too narrow or closed, since the structure was relaxed without one, which can move the bonds that set it.", "The undoped crystal's own electrons and holes change the coefficient by 10 μV/K or more up to 10²⁰ per cm³ at 300 K, up to 10²⁰ at 600 K and up to 10²¹ at 900 K, and the second set's often at heavier doping and lower temperature too. Those values, of which some even have their sign reversed, hang on the gap, and on giving electrons and holes the same relaxation time.", "The highest power factor is sought among the dopings of 10¹⁷ to 10²¹ per cm³ that give the coefficient the carriers' own sign, and leave the Fermi level within 0.5 eV of the gap. At 900 K it is still rising at one of those limits. At 300 K its coefficient is under 100 μV/K in size, so the carriers' own conduction of heat would leave a poor thermoelectric."]}, "run_times": {"this_property": ["r²SCAN+SOC single point with band energies, 8 runs (8 atoms, 576 k-points): from 16 s (bands at 80 k-points) to 33 s (bands at 84 k-points) on 16 vCPUs (AMD EPYC), summing to 3.3 min.", "Gaussian-process model of a hybrid's correction to the bands, 3 runs: 1 s each on 4 vCPUs (AMD EPYC), summing to 3 s.", "HSE06+SOC single point with band energies, 3 runs (8 atoms, 4×4×4 k-mesh, light settings): from 3.9 min (bands at 9 k-points) to 4.4 min (bands at 12 k-points) on 16 vCPUs (AMD EPYC), summing to 12 min.", "BoltzTraP2, band interpolation and Boltzmann transport (8 atoms, 5 bands, 222 irreducible k-points): 5 s on 4 vCPUs (AMD EPYC).", "BoltzTraP2, band interpolation and search for valleys (8 atoms, 5 bands, 222 irreducible k-points): 4 s on 4 vCPUs (AMD EPYC).", "Together these used 4.2 vCPU-hours."]}}